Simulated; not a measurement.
{"material": "amorphous As₂₇Si₆Te₄₉S₁₈", "family": "infrared chalcogenide glasses", "design": {"base": "Te", "second": "As", "second_percent": 27, "third": "Si", "third_percent": 6, "fourth": "S", "fourth_percent": 18}, "nominal_atomic_percent": {"As": 27.0, "S": 18.0, "Si": 6.0, "Te": 49.0}, "method": "One cell of this glass, which learned potentials quenched from the melt and DFT then relaxed. One cell's values scatter about the glass's. The melts were cooled under a load, which was chosen to bring six trial glasses near their measured densities. So fast a quench leaves more disorder than a real glass has, and the composition may really crystallise or unmix. The cells were relaxed in r²SCAN+rVV10 at one k-point, without spin, first by VASP and then more tightly by our DFT code, which moved this cell's atoms by up to 1.58 Å. The density, the neighbours, the spectrum and HSE06's levels are our DFT code's, of the cells as it left them. The moduli, the formation energy and any dielectric constant are VASP's, of the cells as VASP had left them. A cell counts as relaxed if no force is over 0.15 eV/Å. A learned potential proposes how the ions follow a strain or a field, and directions in which it slides are pinned. That can leave one cell's modulus a fifth too high. The moduli are Voigt's averages, an upper bound. Neighbours are counted within 0.4 Å of the sum of their covalent radii but not across four-membered rings, and their means are over the atoms. The mean bond length averages each kind of bond's median. The formation energy is from the elements' crystals and molecules, whose runs had their own cutoff and k-meshes, with no correction. The electrons' responses are plain r²SCAN's. The spectrum is our DFT code's, of independent electrons on a 2×2×2 mesh, with the empty bands raised by HSE06's shift. Tauc's line is fitted where α is 100,000 to 400,000 per cm. The index is at 1550 nm, from that spectrum alone. The index leaves out the defects' absorption, below the Tauc gap or under 0.25 eV in r²SCAN. From that cut up to the foot of the range of Tauc's fit, or to 0.2 eV above the cut if that is higher, ε₂ is capped by a curve of Tauc's form, (1 − cut/E)², which is scaled to meet the spectrum there, so that ε₂ falls to zero with no step. That shape is a choice. The cut, and the share of ε₂ that the cap keeps, are the whole glass's. A nearly gapless cell's index can be a fifth from the others'. In plain r²SCAN this cell's gap is 0.85 eV at Γ, but 0.59 eV on the spectrum's mesh, so a gap at Γ overstates its band gap.", "check_against_measurements": {"summary": "Against measurements on chalcogenide films and glasses, this method's mean error, and its root-mean-square error in a change, were: density 3% low and 4% (32 cases, and 1 with no value); Young's modulus 14% low and 20% (32 cases); index 7% high and 11% (18 cases); dielectric constant κ 4% high and 24% (8 cases, and 2 with no value); Tauc gap 22% low and 29% (27 cases). Over amorphous materials of all sorts, they were 1% high and 2% for 50 bond lengths, and 1% high and 13% for 53 coordination numbers. Between like materials the Tauc gap did no better than predicting no change. There were too few cases to judge dielectric constant κ. No formation energy or thermal conductivity was compared. The check didn't have the cap on the spectrum, or our DFT code's relaxation, spectra and levels, so the errors with those are untested.", "properties": {"density": {"bar": "met", "least_change_taken_as_resolved": "10%"}, "Young's modulus": {"bar": "missed, with an error in a change of 20%, against a bar of 13% and 44% for predicting no change", "least_change_taken_as_resolved": "22%"}, "refractive index": {"bar": "missed, with an error in a change of 11%, against a bar of 3.5% and 22% for predicting no change", "least_change_taken_as_resolved": "13%"}, "mean bond length": {"bar": "missed, with an error in a change of 2.7% among films, against a bar of 2% and 22% for predicting no change", "least_change_taken_as_resolved": "4%"}, "mean coordination number": {"bar": "missed, with an error in a change of 13% (15% among films), against a bar of 10% and 69% for predicting no change", "least_change_taken_as_resolved": "17%"}}, "failed": {"Tauc gap, between like materials": "an error in a change of 29%, against a bar of 9% and 24% for predicting no change"}}, "atoms_in_the_cell": {"As": 28, "S": 18, "Si": 6, "Te": 50}, "density_g_per_cm3": 4.729, "youngs_modulus_gpa": null, "mean_coordination": 2.412, "mean_bond_length_angstrom": 2.528, "formation_energy_ev_per_atom": -0.037, "refractive_index": 3.511, "tauc_gap_ev": 1.031, "bulk_modulus_gpa": null, "shear_modulus_gpa": null, "hse06_gap_between_levels_at_gamma_ev": 1.191, "failures": ["It gave no response to a field. As VASP had left it, its gap in r²SCAN is under 0.25 eV, which is too narrow for a finite field."], "structure_from_the_learned_potential": {"cubic_cell_side_angstrom": 14.727, "positions_angstrom": {"As": [[14.461, 14.242, 7.681], [13.893, 12.929, 3.723], [10.308, 7.994, 4.655], [10.787, 1.309, 9.776], [7.506, 0.018, 3.111], [9.994, 8.001, 7.097], [11.256, 13.953, 8.556], [6.297, 0.528, 14.251], [0.409, 11.899, 7.093], [5.864, 3.041, 7.501], [3.856, 9.44, 6.552], [2.35, 1.699, 6.23], [10.759, 8.153, 11.751], [11.113, 1.287, 3.163], [10.409, 2.346, 5.283], [5.945, 9.007, 5.248], [4.456, 13.624, 13.831], [12.652, 8.785, 4.339], [6.858, 6.737, 13.297], [8.149, 3.14, 4.477], [0.752, 2.79, 3.13], [13.386, 13.574, 9.822], [3.761, 14.311, 11.529], [14.383, 4.496, 14.722], [2.248, 9.345, 4.671], [8.818, 11.041, 12.731], [4.028, 11.911, 6.604], [3.588, 8.198, 13.199]], "S": [[12.802, 7.16, 2.693], [5.557, 8.247, 14.354], [8.049, 2.093, 2.467], [12.414, 5.542, 14.273], [12.928, 2.656, 12.391], [14.459, 12.21, 13.784], [2.518, 12.397, 11.269], [13.359, 0.542, 0.507], [13.731, 3.772, 2.094], [10.444, 2.544, 14.465], [10.065, 4.91, 11.867], [2.845, 10.263, 14.045], [0.055, 10.113, 1.955], [4.18, 9.224, 11.208], [11.853, 12.012, 0.989], [12.963, 8.908, 14.305], [5.613, 11.985, 12.759], [11.427, 14.144, 12.916]], "Si": [[14.022, 8.19, 1.319], [3.775, 11.014, 12.283], [11.378, 4.017, 13.147], [13.513, 10.801, 0.363], [12.001, 1.317, 13.748], [12.789, 13.396, 14.387]], "Te": [[7.799, 5.942, 9.649], [4.24, 2.65, 3.959], [1.438, 6.861, 5.014], [9.795, 14.03, 4.255], [8.587, 9.98, 0.432], [1.517, 13.271, 4.715], [7.152, 2.989, 11.322], [11.314, 10.753, 11.975], [9.424, 10.351, 3.964], [5.952, 12.041, 4.717], [12.697, 5.054, 9.559], [1.157, 6.678, 0.589], [0.296, 3.484, 5.835], [1.71, 1.231, 11.883], [0.679, 5.151, 9.137], [4.583, 11.424, 2.402], [2.022, 0.359, 8.576], [9.056, 5.268, 3.282], [3.431, 4.019, 6.868], [5.5, 11.687, 8.713], [3.962, 8.736, 2.783], [9.081, 7.371, 14.656], [5.498, 0.723, 6.32], [5.483, 6.888, 8.514], [2.796, 4.456, 2.429], [4.798, 2.817, 9.865], [12.775, 2.206, 8.389], [1.796, 0.368, 1.264], [8.215, 8.949, 11.158], [13.327, 0.672, 4.446], [6.406, 4.489, 0.005], [5.688, 6.363, 5.768], [7.617, 0.347, 12.003], [12.412, 7.933, 9.727], [9.374, 12.454, 9.639], [3.536, 4.991, 12.577], [8.014, 13.682, 0.753], [7.292, 14.121, 8.359], [1.1, 5.957, 11.793], [9.338, 11.268, 6.661], [7.498, 9.339, 7.518], [12.85, 11.686, 5.859], [13.763, 11.035, 9.393], [6.396, 5.776, 2.458], [13.953, 7.713, 6.398], [11.592, 4.725, 5.13], [9.668, 5.381, 7.308], [2.662, 2.535, 14.162], [4.277, 0.3, 2.385], [8.795, 1.881, 8.165]]}}, "structure_relaxed_by_dft": {"cubic_cell_side_angstrom": 14.795, "positions_angstrom": {"As": [[14.748, 14.242, 7.971], [13.878, 13.078, 3.789], [10.209, 8.263, 4.463], [11.07, 1.331, 10.048], [7.74, 14.532, 3.192], [9.314, 7.817, 6.722], [11.678, 13.967, 8.937], [6.719, 0.277, 14.264], [0.362, 11.874, 7.264], [6.127, 3.121, 7.789], [3.431, 9.567, 6.623], [2.525, 1.608, 6.502], [9.851, 8.135, 10.59], [11.231, 1.294, 3.164], [10.473, 2.493, 5.175], [5.622, 9.361, 5.459], [4.828, 13.46, 14.067], [12.567, 9.095, 4.2], [6.681, 6.588, 13.033], [8.161, 3.159, 4.392], [0.891, 2.864, 3.408], [13.789, 13.531, 10.185], [3.629, 14.468, 12.126], [14.527, 4.339, 0.372], [2.01, 9.284, 4.602], [8.942, 11.001, 13.064], [3.473, 12.057, 6.528], [3.614, 8.144, 13.136]], "S": [[12.754, 7.334, 2.662], [5.676, 8.202, 14.205], [8.085, 1.854, 2.493], [12.598, 5.349, 14.564], [13.189, 2.486, 12.671], [14.544, 12.174, 13.805], [2.526, 12.542, 11.517], [13.373, 0.292, 0.73], [13.85, 3.873, 2.498], [10.62, 2.389, 14.681], [10.349, 4.66, 12.027], [2.881, 10.111, 14.087], [0.11, 10.066, 1.855], [3.955, 9.287, 11.136], [11.918, 11.796, 0.906], [13.174, 8.809, 14.194], [5.698, 11.858, 12.71], [11.585, 14.112, 13.014]], "Si": [[14.089, 8.168, 1.261], [3.76, 11.012, 12.351], [11.612, 3.821, 13.378], [13.641, 10.702, 0.251], [12.16, 1.15, 13.965], [12.854, 13.288, 14.503]], "Te": [[8.181, 6.11, 9.659], [4.325, 2.703, 4.108], [1.112, 6.866, 5.098], [10.201, 13.834, 4.021], [8.904, 9.395, 0.356], [1.539, 13.487, 4.562], [7.653, 2.891, 11.518], [11.275, 10.699, 11.825], [8.775, 10.423, 4.132], [5.338, 12.381, 4.574], [12.812, 5.215, 8.955], [1.199, 6.571, 0.762], [0.518, 3.399, 6.019], [1.726, 0.896, 13.472], [0.592, 6.102, 9.325], [4.203, 11.36, 2.279], [2.173, 0.45, 8.877], [8.963, 5.25, 3.042], [3.669, 3.908, 7.111], [5.06, 11.906, 8.702], [3.888, 8.67, 2.85], [9.219, 7.02, 13.868], [6.025, 0.769, 6.51], [5.622, 6.77, 8.766], [2.873, 4.704, 2.864], [5.266, 2.479, 10.162], [12.832, 2.501, 8.409], [2.029, 14.793, 1.397], [7.718, 9.542, 11.235], [13.435, 0.771, 4.516], [6.429, 4.43, 14.702], [5.766, 6.732, 6.029], [8.161, 0.235, 12.078], [10.966, 9.012, 8.334], [9.905, 12.347, 10.011], [3.121, 4.698, 11.635], [8.258, 13.464, 0.843], [7.313, 14.345, 8.698], [0.84, 6.341, 12.073], [8.695, 12.084, 6.375], [6.956, 10.138, 7.695], [12.877, 11.913, 5.949], [14.149, 11.012, 9.578], [6.406, 5.929, 2.248], [13.715, 7.991, 6.33], [11.715, 4.805, 4.954], [9.889, 5.245, 7.085], [3.783, 3.223, 13.879], [4.579, 0.983, 1.856], [9.265, 1.549, 8.152]]}}, "structure_as_vasp_had_left_it": {"cubic_cell_side_angstrom": 14.792, "positions_angstrom": {"As": [[14.723, 14.248, 7.9], [13.818, 12.993, 3.815], [10.32, 8.237, 4.465], [11.058, 1.392, 10.213], [7.758, 14.693, 3.24], [9.375, 7.799, 6.712], [11.576, 14.11, 8.902], [6.336, 0.423, 14.409], [0.454, 11.937, 7.178], [6.084, 3.176, 7.847], [3.569, 9.527, 6.574], [2.571, 1.728, 6.329], [9.881, 8.264, 10.583], [11.253, 1.397, 3.124], [10.53, 2.429, 5.25], [5.705, 9.238, 5.309], [4.473, 13.631, 13.917], [12.696, 9.049, 4.298], [6.66, 6.526, 13.164], [8.27, 3.238, 4.454], [0.671, 2.664, 3.373], [13.715, 13.592, 10.119], [3.802, 14.341, 11.606], [14.476, 4.404, 0.253], [2.032, 9.266, 4.633], [8.915, 11.132, 13.02], [3.742, 12.003, 6.42], [3.65, 8.171, 13.211]], "S": [[12.822, 7.338, 2.708], [5.687, 8.228, 14.279], [8.205, 1.978, 2.521], [12.542, 5.452, 14.495], [13.207, 2.586, 12.67], [14.529, 12.22, 13.765], [2.523, 12.431, 11.334], [13.434, 0.366, 0.672], [13.76, 3.798, 2.382], [10.634, 2.473, 14.659], [10.304, 4.653, 11.933], [2.831, 10.162, 14.056], [0.091, 10.133, 1.849], [4.035, 9.25, 11.181], [11.912, 11.882, 0.881], [13.128, 8.87, 14.217], [5.61, 11.962, 12.814], [11.551, 14.201, 13.029]], "Si": [[14.073, 8.228, 1.265], [3.758, 11.014, 12.314], [11.581, 3.905, 13.323], [13.624, 10.767, 0.238], [12.178, 1.241, 13.949], [12.863, 13.357, 14.469]], "Te": [[8.194, 6.199, 9.676], [4.437, 2.568, 3.882], [1.226, 6.817, 5.131], [10.233, 13.882, 3.863], [8.95, 9.469, 0.278], [1.437, 13.202, 4.804], [7.24, 3.064, 11.673], [11.281, 10.82, 11.732], [8.939, 10.421, 4.02], [5.584, 12.107, 4.401], [13.114, 5.151, 9.188], [1.165, 6.632, 0.704], [0.46, 3.403, 6.017], [1.761, 1.165, 11.949], [1.047, 5.293, 9.382], [4.249, 11.224, 2.138], [2.259, 0.364, 8.65], [9.143, 5.331, 3.153], [3.714, 4.012, 6.991], [5.293, 11.924, 8.566], [3.823, 8.569, 2.822], [9.243, 7.089, 13.792], [6.055, 0.847, 6.53], [5.713, 7.014, 8.694], [2.84, 4.302, 2.48], [4.931, 2.822, 10.162], [12.818, 2.478, 8.54], [1.782, 0.092, 1.591], [7.719, 9.653, 11.197], [13.396, 0.734, 4.543], [6.413, 4.447, 0.058], [5.847, 6.58, 5.963], [7.87, 0.462, 12.268], [10.993, 9.111, 8.273], [9.827, 12.469, 9.948], [3.414, 4.801, 13.14], [7.907, 13.526, 0.876], [7.417, 14.474, 8.684], [1.023, 5.775, 12.121], [8.83, 12.063, 6.262], [7.142, 10.058, 7.536], [12.885, 11.869, 6.047], [13.888, 11.055, 9.645], [6.58, 6.018, 2.363], [13.77, 7.81, 6.398], [11.859, 4.71, 5.124], [10.026, 5.266, 7.243], [2.614, 2.276, 14.362], [4.364, 0.218, 2.367], [9.132, 1.932, 8.502]]}}, "notes_on_the_results": {"why_null": "Values of youngs_modulus_gpa, bulk_modulus_gpa and shear_modulus_gpa that aren't known to be sound are left out."}, "run_times": ["melt and quench on a learned NEP in LAMMPS, and an anneal on PET-MAD-S 1.6, 6 runs (98 to 102 atoms): 808 to 1,029 s each on 4 vCPUs (AMD EPYC, Intel Xeon).", "r²SCAN+rVV10 relaxation in our DFT code, 6 runs (98 to 102 atoms): 85 to 390 s each on 8 vCPUs (AMD EPYC).", "r²SCAN optical spectrum and HSE06 levels in our DFT code, 6 runs (98 to 102 atoms): 117 to 169 s each on 16 vCPUs (AMD EPYC, Intel Xeon)."]}